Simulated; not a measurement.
{"formula": "La2YTaO7", "space_group": "Cmcm", "property": "electronic permittivity and Born charges", "method": {"name": "HSE06 perturbation theory, with the ions held, on the structure from r²SCAN", "program": "dft", "known_error": "In our tests of HSE06 on 19 crystals without moments, the electronic permittivity was typically 2% from the measured one, and at worst 35% too low."}, "notes": ["The indices and the reflectance, at normal incidence, hold well below the gap and above the vibrations, and the polarisability is by Clausius and Mossotti's relation. A single permittivity is a mean over directions, and the single index and the reflectance follow from the mean electronic permittivity. The principal indices are listed lowest first, and the birefringence is their spread.", "Tensors have x along a and y in the plane of a and b, and a Born tensor is that of the atom at its site's listed position, with a row for each direction of the field. An element's sites are numbered in the structure's order.", "The values leave out spin–orbit coupling.", "The remaining notes are on the crystal's structure and ground state.", "In a wide-gap oxide of Ti, V, Nb, Ta, Mo or W, the gap in r²SCAN is typically 0 to 15% below the measured edge of absorption, by our tests."], "caution": "Some of these results are doubtful; see the notes after them.", "values": {"electronic_permittivity": 4.12, "refractive_index": 2.03, "principal_refractive_indices": [2.016, 2.029, 2.044], "birefringence": 0.028, "reflectance_below_the_gap": 0.115, "electronic_polarisability_Å3_per_formula_unit": 19.6, "electronic_permittivity_tensor": [[4.12, 0, 0], [0, 4.18, 0], [0, 0, 4.06]], "born_charges_e": [{"site": "La", "mean": 4.16, "tensor": [[3.87, 0.11, 0], [0.3, 4.61, 0], [0, 0, 4.01]]}, {"site": "Y", "mean": 3.93, "tensor": [[3.9, 0, 0], [0, 3.5, 0.08], [0, 0.04, 4.38]]}, {"site": "Ta", "mean": 6.91, "tensor": [[7.28, 0, 0], [0, 6.71, -0.48], [0, -1.11, 6.75]]}, {"site": "O1", "mean": -2.71, "tensor": [[-2.84, 0, 0], [0, -2.89, 0], [0, 0, -2.4]]}, {"site": "O2", "mean": -2.84, "tensor": [[-1.56, 0, 0], [0, -2.04, 0], [0, 0, -4.94]]}, {"site": "O3", "mean": -2.67, "tensor": [[-3.03, 0, 0], [0, -2.52, 0], [0, 0, -2.48]]}, {"site": "O4", "mean": -2.73, "tensor": [[-2.87, 1.15, -0.17], [1.16, -3.0, 0.2], [-0.24, 0.26, -2.33]]}]}, "structure": {"cell": {"a": 7.59, "b": 11.022, "c": 7.685}, "sites": [["La", "8g", 0.2345, 0.2666, 0.25], ["Y", "4a", 0, 0, 0], ["Ta", "4b", 0, 0.5, 0], ["O", "4c", 0, 0.1272, 0.25], ["O", "4c", 0, 0.4479, 0.25], ["O", "4c", 0, 0.88, 0.25], ["O", "16h", 0.1932, 0.3803, 0.5274]], "relaxed_in": "r²SCAN", "starting_structure": "a guess, made by putting other elements into another crystal's structure, and relaxing or resizing it with learned potentials"}, "ground_state": {"method": "r²SCAN", "program": "dft", "energy_above_hull_meV_per_atom": 79, "magnetic_order": "none"}, "notes_on_the_results": {"notes": ["Those differ slightly, which adds to the error of any difference between the runs, and can by itself fail a check.", "The field's k-mesh was a little too coarse. So HSE06's response is corrected by two thirds of the change that r²SCAN shows from that mesh to a converged one, since HSE06's electronic permittivity changed by about that share in our tests. Uncorrected, the mean electronic permittivity is 4.06.", "The structure's stability wasn't tested in HSE06. In r²SCAN a vibration at Γ is imaginary, at 119i cm⁻¹."]}, "run_times": {"this_property": ["HSE06 single point (22 atoms, 8 k-points): 10 s on 16 vCPUs (AMD EPYC).", "HSE06 DFPT permittivity and Born charges with their ground state (22 atoms, 8 k-points): 5.5 min on 16 vCPUs (AMD EPYC).", "r²SCAN DFPT permittivity and Born charges with their ground state (22 atoms, 8 k-points): 3.9 min on 4 vCPUs (Intel Xeon).", "r²SCAN DFPT permittivity and Born charges with their ground state (22 atoms, 36 k-points, further k-points of its own for the field's response): 22 s on 16 vCPUs (Intel Xeon).", "Together these used 1.9 vCPU-hours."]}}